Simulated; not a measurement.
{"formula": "C12H13N3O4", "space_group": "Cc", "property": "electric field gradients and quadrupole couplings", "method": {"name": "r²SCAN+rVV10", "program": "dft", "known_error": "In our tests on 74 crystals, 83 quadrupole couplings of various elements lay typically 10% from the measured ones, and within 25% four times in five, though small ones can be far off."}, "notes": ["The gradients are for atoms at rest. Vzz is the tensor's principal value of largest size. A coupling is the size of eQVzz/h, for the isotope's tabulated quadrupole moment Q (Stone, IAEA, INDC(NDS)-0833, 2021). A site's number counts its element's sites in the structure's order.", "Our tests had no ²H, and no ¹⁴N in a molecule. Where water or a CH₃, NH₃ or NH₄ group turns, a measured coupling is an average, and can be far smaller.", "The remaining notes are on the crystal's structure and ground state.", "In a crystal of molecules, the gap in r²SCAN+rVV10 was typically 35 to 45% narrower than by G₀W₀ in our tests."], "caution": "Some of these results are doubtful; see the notes after them.", "values": {"sites": {"C1": {"Vzz_1e21_V_per_m2": 2.9, "asymmetry": 0.3}, "C2": {"Vzz_1e21_V_per_m2": 1.97, "asymmetry": 0.49}, "C3": {"Vzz_1e21_V_per_m2": 2.83, "asymmetry": 0.18}, "C4": {"Vzz_1e21_V_per_m2": 2.27, "asymmetry": 0.15}, "C5": {"Vzz_1e21_V_per_m2": 1.97, "asymmetry": 0.27}, "C6": {"Vzz_1e21_V_per_m2": 2.95, "asymmetry": 0.11}, "C7": {"Vzz_1e21_V_per_m2": -3.11, "asymmetry": 0.79}, "C8": {"Vzz_1e21_V_per_m2": -3.39, "asymmetry": 0.06}, "C9": {"Vzz_1e21_V_per_m2": 1.84, "asymmetry": 0.7}, "C10": {"Vzz_1e21_V_per_m2": 1.85, "asymmetry": 0.47}, "C11": {"Vzz_1e21_V_per_m2": -3.33, "asymmetry": 0.68}, "C12": {"Vzz_1e21_V_per_m2": 3.39, "asymmetry": 0.68}, "H1": {"Vzz_1e21_V_per_m2": 2.62, "asymmetry": 0.07, "isotope": "2H", "quadrupole_coupling_size_MHz": 0.181, "highest_NQR_line_MHz": 0.139}, "H2": {"Vzz_1e21_V_per_m2": 2.91, "asymmetry": 0.06, "isotope": "2H", "quadrupole_coupling_size_MHz": 0.201, "highest_NQR_line_MHz": 0.154}, "H3": {"Vzz_1e21_V_per_m2": 2.86, "asymmetry": 0.08, "isotope": "2H", "quadrupole_coupling_size_MHz": 0.198, "highest_NQR_line_MHz": 0.152}, "H4": {"Vzz_1e21_V_per_m2": 2.7, "asymmetry": 0.06, "isotope": "2H", "quadrupole_coupling_size_MHz": 0.186, "highest_NQR_line_MHz": 0.143}, "H5": {"Vzz_1e21_V_per_m2": 3.22, "asymmetry": 0.19, "isotope": "2H", "quadrupole_coupling_size_MHz": 0.222, "highest_NQR_line_MHz": 0.177}, "H6": {"Vzz_1e21_V_per_m2": 2.87, "asymmetry": 0.07, "isotope": "2H", "quadrupole_coupling_size_MHz": 0.198, "highest_NQR_line_MHz": 0.152}, "H7": {"Vzz_1e21_V_per_m2": 2.88, "asymmetry": 0.08, "isotope": "2H", "quadrupole_coupling_size_MHz": 0.199, "highest_NQR_line_MHz": 0.153}, "H8": {"Vzz_1e21_V_per_m2": 2.83, "asymmetry": 0.07, "isotope": "2H", "quadrupole_coupling_size_MHz": 0.196, "highest_NQR_line_MHz": 0.15}, "H9": {"Vzz_1e21_V_per_m2": 2.8, "asymmetry": 0.06, "isotope": "2H", "quadrupole_coupling_size_MHz": 0.193, "highest_NQR_line_MHz": 0.148}, "H10": {"Vzz_1e21_V_per_m2": 2.55, "asymmetry": 0.18, "isotope": "2H", "quadrupole_coupling_size_MHz": 0.176, "highest_NQR_line_MHz": 0.14}, "H11": {"Vzz_1e21_V_per_m2": 2.83, "asymmetry": 0.09, "isotope": "2H", "quadrupole_coupling_size_MHz": 0.196, "highest_NQR_line_MHz": 0.151}, "H12": {"Vzz_1e21_V_per_m2": 3.16, "asymmetry": 0.15, "isotope": "2H", "quadrupole_coupling_size_MHz": 0.218, "highest_NQR_line_MHz": 0.172}, "H13": {"Vzz_1e21_V_per_m2": 2.8, "asymmetry": 0.06, "isotope": "2H", "quadrupole_coupling_size_MHz": 0.193, "highest_NQR_line_MHz": 0.148}, "O1": {"Vzz_1e21_V_per_m2": 20.9, "asymmetry": 0.91, "isotope": "17O", "quadrupole_coupling_size_MHz": 12.9, "highest_NQR_line_MHz": 3.47}, "O2": {"Vzz_1e21_V_per_m2": 21.6, "asymmetry": 0.7, "isotope": "17O", "quadrupole_coupling_size_MHz": 13.4, "highest_NQR_line_MHz": 3.71}, "O3": {"Vzz_1e21_V_per_m2": 21.5, "asymmetry": 0.74, "isotope": "17O", "quadrupole_coupling_size_MHz": 13.3, "highest_NQR_line_MHz": 3.68}, "O4": {"Vzz_1e21_V_per_m2": 14.7, "asymmetry": 0.63, "isotope": "17O", "quadrupole_coupling_size_MHz": 9.09, "highest_NQR_line_MHz": 2.56}, "N1": {"Vzz_1e21_V_per_m2": -7.56, "asymmetry": 0.38, "Vzz_axis": "at 89° to the line to its nearest atom, an H", "isotope": "14N", "quadrupole_coupling_size_MHz": 3.74, "highest_NQR_line_MHz": 3.16}, "N2": {"Vzz_1e21_V_per_m2": 0.33, "asymmetry": 0.89, "Vzz_axis": "at 86° to its shortest bond (to O)", "isotope": "14N", "quadrupole_coupling_size_MHz": 0.162, "highest_NQR_line_MHz": 0.157}, "N3": {"Vzz_1e21_V_per_m2": 3.06, "asymmetry": 0.98, "isotope": "14N", "quadrupole_coupling_size_MHz": 1.51, "highest_NQR_line_MHz": 1.5}}}, "structure": {"cell": {"a": 13.028, "b": 12.951, "c": 9.257, "beta": 130.78}, "sites": [["C", "4a", 0, 0.0226, 0], ["C", "4a", -0.0001, 0.3105, 0.0385], ["C", "4a", 0.1182, 0.386, 0.7632], ["C", "4a", 0.1519, 0.4815, 0.8531], ["C", "4a", 0.2091, 0.3336, 0.7586], ["C", "4a", 0.276, 0.4736, 0.432], ["C", "4a", 0.3027, 0.2072, 0.1503], ["C", "4a", 0.3355, 0.377, 0.845], ["C", "4a", 0.3675, 0.4759, 0.9264], ["C", "4a", 0.3599, 0.2961, 0.2538], ["C", "4a", 0.4394, 0.1044, 0.4258], ["C", "4a", 0.4616, 0.2895, 0.4553], ["H", "4a", 0.0062, 0.018, 0.8875], ["H", "4a", 0.0204, 0.3511, 0.6952], ["H", "4a", 0.0777, 0.319, 0.1913], ["H", "4a", 0.0852, 0.023, 0.6187], ["H", "4a", 0.0914, 0.1399, 0.2104], ["H", "4a", 0.082, 0.4777, 0.3589], ["H", "4a", 0.1822, 0.2595, 0.6877], ["H", "4a", 0.2245, 0.2076, -0.0034], ["H", "4a", 0.3019, 0.3982, 0.4987], ["H", "4a", 0.3004, 0.0488, 0.1489], ["H", "4a", 0.3244, 0.3695, 0.1801], ["H", "4a", 0.4011, 0.2581, 0.8022], ["H", "4a", 0.4657, 0.0265, 0.4811], ["O", "4a", 0.2266, 0.2094, 0.4623], ["O", "4a", 0.2271, 0.0422, 0.4675], ["O", "4a", 0.3553, 0.1282, 0.7337], ["O", "4a", 0.4316, 0.3285, 0.8544], ["N", "4a", 0.0223, 0.1276, 0.0672], ["N", "4a", 0.2691, 0.1275, 0.5541], ["N", "4a", 0.3418, 0.1137, 0.2346]], "relaxed_in": "r²SCAN+rVV10", "starting_structure": "a measured one from the Crystallography Open Database"}, "ground_state": {"method": "r²SCAN+rVV10", "program": "dft", "energy_above_hull_meV_per_atom": 303, "magnetic_order": "none"}, "notes_on_the_results": {"notes": ["By Löwdin's projections, N1's p orbital along the axis of Vzz holds 1.59 electrons, and the two across it 1.23 each on average; N2's p orbital along the axis of Vzz holds 0.98 electrons, and the two across it 1.07 each on average; N3's p orbital along the axis of Vzz holds 1.18 electrons, and the two across it 1.39 each on average. These counts move charge from anions to cations, so they compare only between sites with like neighbours, and to about 0.03 electron. In our tests such counts followed large changes of a gradient, but not always those of about 10%.", "Where the asymmetry is near 1, Vzz's sign and axis say little.", "The remaining notes are on the crystal's structure and ground state.", "Its volume ends 7% smaller and its cell's c ends 8% shorter than in the measured structure from which it began. The calculation leaves out thermal and zero-point expansion."]}, "run_times": {"this_property": ["r²SCAN+rVV10 single point with electric field gradients (64 atoms, 4×4×4 k-mesh): 19 s on 16 vCPUs (AMD EPYC).", "r²SCAN+rVV10 single point (64 atoms, 4×4×4 k-mesh): 31 s on 16 vCPUs (AMD EPYC).", "Together these used 13 vCPU-minutes."]}}